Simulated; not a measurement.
{"formula": "SmIrIn", "space_group": "P-62m", "property": "relaxed structure and formation energy", "method": {"name": "r²SCAN", "program": "our DFT code", "known_error": "On compounds of trivalent lanthanides with 4f in the core in our tests, it missed measured volumes by 1.5% and five formation enthalpies by 0.1 eV per atom on average. Its competing phases and elements may have used one too. Put on one zero, their energies agreed within 0.13 meV per atom in nine of ten, but about one magnetic run in fifty ended in another state."}, "notes": ["A learned potential took the relaxation's first steps, and DFT finished it. No distortion of lower symmetry was looked for, except any that an order of spins or orbitals brings, so the crystal may be unstable against one.", "The values with spin–orbit coupling rest on a further run, with no atom moved. All the others leave it out. The coupling's change in the states at the Fermi level is from a coarse mesh of k-points, which in our tests left it up to 0.06 per eV per atom off.", "The hull is built from a list of measured and predicted phases of these elements, in the same method. Most of those were relaxed by a learned potential and then loosely by DFT, which in a few left the potential's cell as it was.", "The states at the Fermi level are averaged over about 0.1 eV.", "A label such as Ir1 counts that element's sites, in the structure's order.", "Our list of phases has no other structure of this formula, so none was compared.", "Sm is calculated as trivalent, with its 4f electrons held in the core, so their moment and levels are left out. Its PAW file is pslibrary's, regenerated with an added f projector that was set by agreement with VASP.", "Holding 4f in the core leaves false steps in formation energy from one lanthanide to the next. The energy above the hull mostly cancels these steps. A frozen 4f shell overstates the lanthanides' contraction. In our r²SCAN tests against measured cells, insulators' volumes were typically 2% too large with Pr or Nd and 1 to 2% too small with Dy to Tm, against 0.5% too large with Y, La or Lu.", "Its values with spin–orbit coupling are our DFT code's without it, plus the changes that VASP finds in r²SCAN, since our DFT code can't add it with our PAW files that hold 4f electrons in the core."], "values": {"formation_energy_eV_per_atom": -0.789, "energy_above_hull_meV_per_atom": 0, "band_gap_eV": 0.0, "states_at_fermi_level_per_eV_per_atom": 0.7, "unenhanced_sommerfeld_coefficient_mJ_per_K2_per_mol_of_atoms": 1.65, "density_g_per_cm3": 11.56, "volume_Å3_per_atom": 21.9, "magnetic_order_without_4f_moments": "none", "formation_energy_with_spin_orbit_eV_per_atom": -0.797, "band_gap_with_spin_orbit_eV": 0.0, "states_at_fermi_level_with_spin_orbit_per_eV_per_atom": 0.71, "dimensions_of_bonding": 3, "is_polar": false, "nearest_neighbours_Å": {"Ir–In": 2.77, "Sm–Ir": 3.04}, "neighbours": {"Sm": "5 Ir (4 at 3.04 and 1 at 3.08 Å) and 6 In (2 at 3.25 and 4 at 3.36 Å)", "Ir1": "6 In at 2.77 Å and 3 Sm at 3.08 Å", "Ir2": "3 In at 2.86 Å and 6 Sm at 3.04 Å", "In": "4 Ir (2 at 2.77 and 2 at 2.86 Å), 6 Sm (2 at 3.25 and 4 at 3.36 Å) and 2 In at 3.29 Å"}, "shortest_distances_of_other_pairs_Å": {"Sm–Sm": 3.94}, "lowest_mixture_of_other_formulas": [{"formula": "Sm3Ir2In4", "space_group": "P-6", "share_of_atoms": 0.75, "formation_energy_eV_per_atom": -0.762, "structure_is_by_analogy": true}, {"formula": "SmIr2", "space_group": "Fd-3m", "share_of_atoms": 0.25, "formation_energy_eV_per_atom": -0.839, "structure_is_by_analogy": true}], "energy_above_that_mixture_meV_per_atom": -8}, "structure": {"cell": {"a": 7.523, "c": 4.022}, "sites": [["Sm", "3f", 0.4089, 0, 0], ["Ir", "1a", 0, 0, 0], ["Ir", "2d", "1/3", "2/3", 0.5], ["In", "3g", 0.7474, 0, 0.5]], "relaxed_in": "r²SCAN", "before_relaxation": {"source": "a calculated one from the Materials Project", "space_group": "P-62m", "cell": {"a": 7.518, "c": 4.043}, "sites": [["Sm", "3f", 0.4087, 0, 0], ["Ir", "1a", 0, 0, 0], ["Ir", "2d", "1/3", "2/3", 0.5], ["In", "3g", 0.7479, 0, 0.5]]}}, "notes_on_the_results": {"notes": ["The formation energy is relative to rhombohedral Sm, fcc Ir and tetragonal In.", "The relaxed crystal is itself among the listed phases, one from the Materials Project, and the Materials Project or the COD lists a sample in its space group.", "No lower state came from starting with parallel or opposed spins."]}, "run_times": {"relaxation_and_ground_state": ["Our DFT code, r²SCAN single point, 10 runs (9 atoms): from 8 s (250 k-points, light settings) to 29 s (588 k-points) on 4 vCPUs (AMD EPYC), summing to 2.7 min.", "Our DFT code, r²SCAN single point, 3 runs (18 atoms, spin-polarised, light settings): from 18 s (5×5×5 k-mesh) to 40 s (162 k-points) on 16 vCPUs (AMD EPYC), summing to 78 s.", "Our DFT code, r²SCAN relaxation (9 atoms, 225 k-points, 5 steps): 21 s on 4 vCPUs (AMD EPYC).", "Our DFT code, r²SCAN relaxation (9 atoms, 588 k-points, 5 steps): 17 s on 16 vCPUs (AMD EPYC).", "Our DFT code, r²SCAN single point with band energies (9 atoms, 270 k-points, bands at 120 k-points): 15 s on 16 vCPUs (AMD EPYC)."]}}